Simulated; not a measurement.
{"formula": "Co2B", "space_group": "I4/mcm", "property": "plasma frequency and Fermi velocity", "method": {"name": "r²SCAN", "program": "The DFT code and BoltzTraP2 26.3.1", "known_error": "In our tests on 28 metals, its plasma frequencies missed the measured ones by 13% in the median and were mostly too high, most of all in the magnets Fe and FeSn, at 1.7 and 2.6 times the measured."}, "notes": ["BoltzTraP2 interpolated the bands from 349 irreducible k-points. The sums over the Fermi surface are at 300 K, without spin–orbit coupling. The plasma frequency is Drude's, unscreened. All electrons are taken to have one mean free path λ, which isn't calculated. Correlations that make electrons heavier are left out.", "These are the figures of the magnetic order that is given, and can change much with that order.", "The remaining notes are on the crystal's structure and ground state.", "r²SCAN puts the magnetic metals Cr, Fe and Co too low in energy beside many of their compounds, so one that has been made can seem unstable, most of all where that element is among its competing phases.", "r²SCAN can give a metal moments that are too large, or that the real one lacks, and can choose the wrong order."], "structure": {"cell": {"a": 4.925, "c": 4.256}, "sites": [["Co", "8h", 0.1688, 0.6688, 0], ["B", "4a", 0, 0, 0.25]], "relaxed_in": "r²SCAN", "starting_structure": "a measured one from the Crystallography Open Database"}, "values": {"plasma_frequency_eV": 4.23, "rms_fermi_velocity_1e5_m_per_s": 3.8, "resistivity_times_mean_free_path_1e-16_ohm_m2": 12.6, "lowest_plasma_frequency_eV": 3.87, "highest_plasma_frequency_eV": 4.39, "resistivity_times_mean_free_path_along_best_axis_1e-16_ohm_m2": 11.3, "resistivity_times_mean_free_path_along_worst_axis_1e-16_ohm_m2": 16.0, "spin_polarisation_of_current_percent": 51}, "ground_state": {"method": "r²SCAN", "program": "dft", "energy_above_hull_meV_per_atom": 9, "magnetic_order": "ferromagnetic"}, "notes_on_the_results": {"notes": ["The plasma frequency is 4.39 eV in the ab plane and 3.87 along c, with a root mean square of 4.23.", "The resistivity times λ is 11.3 × 10⁻¹⁶ Ω m² in the ab plane and 16.0 along c, with a harmonic mean of 12.6.", "The mean plasma frequency is 3.67 eV for the majority spin and 2.09 eV for the minority spin, which add in squares. In these sums the two spins have 0.11 and 0.30 states per eV and atom, with root-mean-square velocities of 6.41 and 2.19 × 10⁵ m/s. With one relaxation time, the current's spin polarisation is 51%, in favour of the majority spin."]}, "run_times": {"this_property": ["r²SCAN single point with band energies (6 atoms, 12×12×12 k-mesh, bands at 138 k-points, spin-polarised): 22 s on 4 vCPUs (AMD EPYC).", "r²SCAN single point with band energies, 2 runs (6 atoms, 12×12×12 k-mesh, spin-polarised): 17 s (bands at 320 k-points) and 22 s (bands at 349 k-points) on 16 vCPUs (Intel Xeon).", "BoltzTraP2, band interpolation and Boltzmann transport, 2 runs (6 atoms): 24 s (10 bands, 138 irreducible k-points) and 25 s (11 bands, 349 irreducible k-points) on 4 vCPUs (AMD EPYC).", "Together these used 15 vCPU-minutes."]}}